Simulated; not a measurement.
{"formula": "Ca4TiN4", "space_group": "P-1", "property": "self-trapping of a carrier as a small polaron", "of": {"carrier": "electron"}, "method": {"name": "r²SCAN supercell at one k-point, searched from several distortions in PBEsol, with the carrier's self-interaction avoided by taking its energy from an orbital of the distorted, neutral cell and its forces from a run with a twentieth of it", "program": "VASP 6.6.1, with our DFT code for the permittivities", "known_error": "In 34 cases in oxides and halides, of which only three were free holes, it agreed with measurement on whether a carrier traps itself."}, "notes": ["A starting distortion around a single atom was calculated for Ca and Ti, and for no other element. A lower state may have been missed, since the starting structures covered three of the four sites of Ca.", "Only a few of the crystal's bonds and sites were distorted, so a trap elsewhere isn't ruled out.", "The remaining notes are on the crystal's structure and ground state.", "The gap in r²SCAN is typically 20 to 30% too narrow, by our tests."], "values": {"trapping_energy_eV": 0.0}, "structure": {"cell": {"a": 5.972, "b": 6.009, "c": 8.957, "alpha": 71.69, "beta": 79.55, "gamma": 67.97}, "sites": [["Ca", "2i", 0.2287, 0.4204, 0.3231], ["Ca", "2i", 0.2358, 0.9543, 0.1063], ["Ca", "2i", 0.2611, 0.7703, 0.5189], ["Ca", "2i", 0.2706, 0.5191, 0.9274], ["Ti", "2i", 0.284, 0.1523, 0.7435], ["N", "2i", 0.0294, 0.2916, 0.8898], ["N", "2i", 0.1186, 0.1674, 0.5718], ["N", "2i", 0.482, 0.3649, 0.696], ["N", "2i", 0.487, 0.824, 0.8639]], "relaxed_in": "r²SCAN", "starting_structure": "a measured one from the Crystallography Open Database"}, "ground_state": {"method": "r²SCAN", "program": "our DFT code", "energy_above_hull_meV_per_atom": 0, "magnetic_order": "none"}, "notes_on_the_results": {"notes": ["The supercell has 54 atoms, and its images lie 9.8 Å apart. In that cell, at one mean-value k-point, away from Γ, VASP relaxed five starting distortions with PBEsol, in which none bound the electron, and then the likeliest of them with r²SCAN. In r²SCAN, at that k-point, the undistorted cell's lowest empty orbital is 54% on Ca, 28% on N and 18% on Ti, counting only what lies within spheres about the atoms, which would miss much of it if it is s-like.", "No self-trapped electron was found. From the likeliest starting structure it spread too far to count as localised in both functionals, even when the forces that it exerts on the atoms were artificially increased. So the trapping energy is given as 0. A large polaron, wider than the cell, isn't ruled out."]}, "run_times": {"this_property": ["Our DFT code, r²SCAN single point (18 atoms, 32 k-points): 10 s on 4 vCPUs (AMD EPYC).", "Our DFT code, r²SCAN DFPT Γ-point phonons, permittivity and Born charges with their ground state (18 atoms, 60 k-points, further k-points of its own for the field's response): 84 s on 16 vCPUs (AMD EPYC).", "pydefect, finite-size charge corrections: 2 s on 4 vCPUs (Intel Xeon)."]}}